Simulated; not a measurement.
{"material": "Pt(001) on WO₂(111) (tugarinovite structure)", "family": "metal films on ceramics with which they would react", "design": {"metal": "Pt(001)", "substrate": "WO2(111)"}, "interface": "Pt(001) on WO₂(111) (tugarinovite structure)", "metal_structure": "fcc", "model": "A clean film on a clean face, at 0 K. It is strained to a common cell with at least six of its atoms to a layer, and never to a smaller one or a multiple of that, even where the two lattices match, so it usually meets the face at many different sites. The work of adhesion is the work to part them, or twice the metal's surface energy if that is less. The contact angle follows from it by the Young–Dupré equation.", "method": "r²SCAN+rVV10 with PAW at 450 eV, in the DFT code. The learned potential PET-MAD searched for the face's reconstruction and the film's placing, and DFT relaxed the lowest that it found, with the ceramic's lower half held and the film's outer layers rigid. There is no dipole correction. Each material's crystal and surface energy, and an insulator's band edges, were calculated once beforehand, and aren't among this design's timed runs.", "check_against_measurements": {"summary": "This method failed its check. On 45 pairs that would react, changes in the work of adhesion were 1.3 J/m² from those of liquid drops, mostly read at second hand, where 0.45 was allowed and predicting none gives 0.94. Under half of the large changes had the right sign. The drops' works were divided by 0.78, for temperature. A real drop lies on the products of its reaction, while this film lies on the unreacted crystal. The angle was not scored, and the height and any barrier are unchecked.", "properties": {}}, "known_limit": "There is no Hubbard U, and no spin unless the metal is a magnet, so the oxide's metal ions at the cut face may be poorly described.", "work_of_adhesion_J_per_m2": 2.24, "work_to_part_J_per_m2": 2.24, "work_to_part_before_sides_relax_J_per_m2": 3.12, "work_to_part_by_PET_MAD_J_per_m2": 1.69, "given_back_as_sides_relax_J_per_m2": {"film": 0.17, "ceramic": 0.71}, "contact_angle_degrees": 96, "metal_surface_energy_J_per_m2": 2.5, "ceramic_surface_energy_mean_of_both_faces_J_per_m2": 2.12, "first_layer_above_highest_ceramic_atom_angstrom": 1.92, "first_layer_to_nearest_ceramic_atom": {"Pt–O": {"least_angstrom": 2.1, "mean_angstrom": 2.48, "film_atoms": 14, "film_atoms_near_the_least": 8, "near_means_within_angstrom": 0.35}, "Pt–W": {"least_angstrom": 2.57, "mean_angstrom": 2.82, "film_atoms": 14, "film_atoms_near_the_least": 9, "near_means_within_angstrom": 0.35}}, "in_the_top_angstrom_of_a_cell_of_the_bare_face": "4 O and 4 W", "area_angstrom2": 109.7, "film_principal_strains": [0.0671, -0.0473], "angle_as_laid_between_film_shortest_in_plane_bond_and_face_shortest_repeat_degrees": 34.1, "k_mesh": [4, 2, 1], "crystals": ["WO₂ is indexed in P21/c, with a = 5.550 Å, b = 4.898 Å, c = 5.660 Å, β = 120.7°, as DFT relaxed it. It started from the Crystallography Open Database's entry 1548686, which PET-MAD relaxed first."], "structure_relaxed_by_PET_MAD": {"cell_angstrom": [[4.935, 5.628, 0.0], [-9.617, 11.256, 0.0], [0.0, 0.0, 27.253]], "elements": ["O", "O", "O", "O", "O", "O", "O", "O", "W", "W", "W", "W", "W", "W", "W", "W", "O", "O", "O", "O", "O", "O", "O", "O", "O", "O", "O", "O", "O", "O", "O", "O", "W", "W", "W", "W", "W", "W", "W", "W", "O", "O", "O", "O", "O", "O", "O", "O", "O", "O", "O", "O", "O", "O", "O", "O", "W", "W", "W", "W", "W", "W", "W", "W", "O", "O", "O", "O", "O", "O", "O", "O", "O", "O", "O", "O", "O", "O", "O", "O", "W", "W", "W", "W", "W", "W", "W", "W", "O", "O", "O", "O", "O", "O", "O", "O", "Pt", "Pt", "Pt", "Pt", "Pt", "Pt", "Pt", "Pt", "Pt", "Pt", "Pt", "Pt", "Pt", "Pt", "Pt", "Pt", "Pt", "Pt", "Pt", "Pt", "Pt", "Pt", "Pt", "Pt", "Pt", "Pt", "Pt", "Pt", "Pt", "Pt", "Pt", "Pt", "Pt", "Pt", "Pt", "Pt", "Pt", "Pt", "Pt", "Pt", "Pt", "Pt", "Pt", "Pt", "Pt", "Pt", "Pt", "Pt", "Pt", "Pt", "Pt", "Pt", "Pt", "Pt", "Pt", "Pt"], "positions_angstrom": [[3.621, 4.929, 5.549], [-1.187, 10.557, 5.549], [-1.42, 2.068, 5.564], [-6.228, 7.696, 5.564], [-1.287, 7.755, 5.54], [-6.096, 13.383, 5.54], [-1.173, 4.89, 5.5], [-5.982, 10.518, 5.5], [2.472, 6.156, 6.347], [-2.337, 11.784, 6.347], [-0.227, 3.298, 6.296], [-5.036, 8.926, 6.296], [-0.156, 9.03, 6.317], [-4.964, 14.658, 6.317], [-2.28, 6.177, 6.277], [-7.088, 11.805, 6.277], [1.093, 7.518, 6.783], [-3.715, 13.146, 6.783], [1.204, 4.653, 6.818], [-3.605, 10.281, 6.818], [-3.592, 4.696, 6.73], [-8.4, 10.324, 6.73], [1.031, 1.823, 6.776], [-3.777, 7.451, 6.776], [-1.192, 3.767, 7.881], [-6.001, 9.395, 7.881], [-1.31, 6.621, 7.881], [-6.119, 12.249, 7.881], [3.46, 6.588, 7.936], [-1.348, 12.216, 7.936], [-1.152, 9.449, 7.915], [-5.96, 15.077, 7.915], [-2.502, 5.08, 8.442], [-7.311, 10.708, 8.442], [0.036, 7.94, 8.478], [-4.773, 13.568, 8.478], [-0.069, 2.204, 8.479], [-4.878, 7.832, 8.479], [2.264, 5.066, 8.521], [-2.544, 10.694, 8.521], [-3.781, 6.236, 9.221], [-8.59, 11.864, 9.221], [1.415, 9.157, 9.251], [-3.394, 14.785, 9.251], [1.187, 3.401, 9.259], [-3.622, 9.029, 9.259], [0.926, 6.296, 9.335], [-3.883, 11.924, 9.335], [-1.029, 7.932, 10.26], [-5.847, 13.56, 10.243], [3.334, 5.08, 10.262], [-1.48, 10.711, 10.276], [-1.506, 5.084, 10.266], [-6.319, 10.696, 10.26], [-1.111, 2.253, 10.252], [-5.919, 7.86, 10.247], [2.327, 3.424, 11.09], [-2.474, 9.03, 11.114], [-0.141, 0.58, 11.046], [-4.953, 6.206, 11.109], [-0.104, 6.246, 11.124], [-4.93, 11.879, 11.103], [-2.493, 3.432, 11.102], [-7.302, 9.007, 11.091], [0.962, 4.668, 11.562], [-3.87, 10.29, 11.613], [1.258, 1.83, 11.567], [-3.565, 7.46, 11.553], [1.341, 7.484, 11.626], [-3.511, 13.105, 11.56], [-3.899, 4.641, 11.594], [-8.698, 10.254, 11.566], [3.791, 6.697, 12.663], [-1.083, 12.316, 12.663], [-1.494, 3.925, 12.701], [-6.296, 9.491, 12.681], [3.337, 3.892, 12.737], [-1.402, 9.518, 12.671], [-1.134, 6.727, 12.701], [-5.944, 12.37, 12.696], [2.409, 7.888, 13.351], [-2.481, 13.5, 13.396], [-0.053, 5.111, 13.421], [-4.929, 10.714, 13.358], [-0.014, 10.713, 13.42], [-4.781, 16.317, 13.287], [-2.496, 7.931, 13.428], [2.216, 2.253, 13.341], [0.982, 9.095, 13.86], [-3.937, 14.661, 13.824], [1.47, 6.214, 13.814], [-3.489, 11.92, 13.854], [-3.516, 6.312, 13.821], [-8.212, 11.809, 13.827], [0.722, 3.386, 13.843], [-3.931, 9.116, 13.84], [-7.666, 16.97, 15.825], [-7.986, 19.904, 15.849], [-4.532, 14.252, 15.868], [-4.996, 17.036, 15.816], [-5.265, 19.739, 15.626], [-10.473, 17.055, 15.786], [-1.211, 8.544, 15.698], [-1.328, 11.368, 15.712], [-1.705, 14.178, 15.765], [-1.991, 16.962, 15.621], [-7.22, 14.188, 15.858], [1.383, 11.431, 15.87], [0.994, 14.257, 15.901], [-4.225, 11.467, 15.854], [-9.03, 15.727, 17.773], [-9.324, 18.588, 17.801], [-5.853, 13.006, 17.816], [-6.258, 15.849, 17.837], [-6.529, 18.687, 17.751], [-6.835, 21.44, 17.841], [-2.472, 7.381, 17.841], [-2.741, 10.194, 17.818], [-3.063, 12.987, 17.829], [-3.401, 15.833, 17.797], [-3.741, 18.586, 17.773], [0.005, 10.146, 17.786], [-0.32, 12.984, 17.827], [-0.641, 15.866, 17.752], [-7.844, 17.315, 19.79], [-8.16, 20.129, 19.79], [-4.744, 14.501, 19.79], [-5.06, 17.315, 19.79], [-5.376, 20.129, 19.79], [-10.628, 17.315, 19.79], [-1.327, 8.873, 19.79], [-1.644, 11.687, 19.79], [-1.96, 14.501, 19.79], [-2.276, 17.315, 19.79], [-7.528, 14.501, 19.79], [1.14, 11.687, 19.79], [0.824, 14.501, 19.79], [-4.427, 11.687, 19.79], [-9.078, 15.908, 21.753], [-9.394, 18.722, 21.753], [-5.978, 13.094, 21.753], [-6.294, 15.908, 21.753], [-6.61, 18.722, 21.753], [-6.926, 21.536, 21.753], [-2.561, 7.466, 21.753], [-2.877, 10.28, 21.753], [-3.194, 13.094, 21.753], [-3.51, 15.908, 21.753], [-3.826, 18.722, 21.753], [-0.093, 10.28, 21.753], [-0.41, 13.094, 21.753], [-0.726, 15.908, 21.753]]}, "structure_relaxed_by_DFT": {"cell_angstrom": [[4.935, 5.628, 0.0], [-9.617, 11.256, 0.0], [0.0, 0.0, 27.253]], "elements": ["O", "O", "O", "O", "O", "O", "O", "O", "W", "W", "W", "W", "W", "W", "W", "W", "O", "O", "O", "O", "O", "O", "O", "O", "O", "O", "O", "O", "O", "O", "O", "O", "W", "W", "W", "W", "W", "W", "W", "W", "O", "O", "O", "O", "O", "O", "O", "O", "O", "O", "O", "O", "O", "O", "O", "O", "W", "W", "W", "W", "W", "W", "W", "W", "O", "O", "O", "O", "O", "O", "O", "O", "O", "O", "O", "O", "O", "O", "O", "O", "W", "W", "W", "W", "W", "W", "W", "W", "O", "O", "O", "O", "O", "O", "O", "O", "Pt", "Pt", "Pt", "Pt", "Pt", "Pt", "Pt", "Pt", "Pt", "Pt", "Pt", "Pt", "Pt", "Pt", "Pt", "Pt", "Pt", "Pt", "Pt", "Pt", "Pt", "Pt", "Pt", "Pt", "Pt", "Pt", "Pt", "Pt", "Pt", "Pt", "Pt", "Pt", "Pt", "Pt", "Pt", "Pt", "Pt", "Pt", "Pt", "Pt", "Pt", "Pt", "Pt", "Pt", "Pt", "Pt", "Pt", "Pt", "Pt", "Pt", "Pt", "Pt", "Pt", "Pt", "Pt", "Pt"], "positions_angstrom": [[3.621, 4.929, 5.549], [-1.187, 10.557, 5.549], [-1.42, 2.068, 5.564], [-6.228, 7.696, 5.564], [-1.287, 7.755, 5.54], [-6.096, 13.383, 5.54], [-1.173, 4.89, 5.5], [-5.982, 10.518, 5.5], [2.472, 6.156, 6.347], [-2.337, 11.784, 6.347], [-0.227, 3.298, 6.296], [-5.036, 8.926, 6.296], [-0.156, 9.03, 6.317], [-4.964, 14.658, 6.317], [-2.28, 6.177, 6.277], [-7.088, 11.805, 6.277], [1.093, 7.518, 6.783], [-3.715, 13.146, 6.783], [1.204, 4.653, 6.818], [-3.605, 10.281, 6.818], [-3.592, 4.696, 6.73], [-8.4, 10.324, 6.73], [1.031, 1.823, 6.776], [-3.777, 7.451, 6.776], [-1.192, 3.767, 7.881], [-6.001, 9.395, 7.881], [-1.31, 6.621, 7.881], [-6.119, 12.249, 7.881], [3.46, 6.588, 7.936], [-1.348, 12.216, 7.936], [-1.152, 9.449, 7.915], [-5.96, 15.077, 7.915], [-2.502, 5.08, 8.442], [-7.311, 10.708, 8.442], [0.036, 7.94, 8.478], [-4.773, 13.568, 8.478], [-0.069, 2.204, 8.479], [-4.878, 7.832, 8.479], [2.264, 5.066, 8.521], [-2.544, 10.694, 8.521], [-3.781, 6.236, 9.221], [-8.59, 11.864, 9.221], [1.415, 9.157, 9.251], [-3.394, 14.785, 9.251], [1.187, 3.401, 9.259], [-3.622, 9.029, 9.259], [0.926, 6.296, 9.335], [-3.883, 11.924, 9.335], [-1.028, 7.95, 10.265], [-5.844, 13.582, 10.258], [3.329, 5.106, 10.279], [-1.481, 10.739, 10.284], [-1.515, 5.101, 10.275], [-6.325, 10.724, 10.269], [-1.117, 2.278, 10.258], [-5.912, 7.89, 10.259], [2.321, 3.445, 11.078], [-2.477, 9.064, 11.08], [-0.142, 0.605, 11.043], [-4.95, 6.23, 11.071], [-0.11, 6.268, 11.105], [-4.932, 11.908, 11.09], [-2.497, 3.446, 11.085], [-7.303, 9.041, 11.068], [0.945, 4.674, 11.582], [-3.886, 10.302, 11.61], [1.256, 1.844, 11.568], [-3.546, 7.469, 11.571], [1.344, 7.489, 11.621], [-3.494, 13.115, 11.576], [-3.914, 4.648, 11.597], [-8.709, 10.268, 11.569], [3.793, 6.716, 12.67], [-1.056, 12.336, 12.668], [-1.533, 3.929, 12.715], [-6.314, 9.512, 12.691], [3.326, 3.915, 12.74], [-1.432, 9.538, 12.682], [-1.126, 6.722, 12.718], [-5.917, 12.401, 12.721], [2.398, 7.887, 13.342], [-2.473, 13.509, 13.359], [-0.051, 5.115, 13.374], [-4.93, 10.73, 13.335], [-0.01, 10.721, 13.372], [-4.779, 16.329, 13.282], [-2.518, 7.937, 13.365], [2.212, 2.279, 13.327], [0.94, 9.055, 13.846], [-3.946, 14.641, 13.802], [1.474, 6.182, 13.821], [-3.456, 11.89, 13.836], [-3.51, 6.282, 13.814], [-8.169, 11.779, 13.794], [0.666, 3.342, 13.812], [-3.959, 9.084, 13.824], [-7.644, 16.849, 15.788], [-8.009, 19.832, 15.811], [-4.545, 14.144, 15.824], [-4.988, 16.928, 15.805], [-5.294, 19.634, 15.584], [-10.467, 16.963, 15.799], [-1.241, 8.454, 15.702], [-1.329, 11.281, 15.708], [-1.725, 14.08, 15.771], [-1.966, 16.858, 15.579], [-7.224, 14.086, 15.835], [1.393, 11.338, 15.83], [0.98, 14.146, 15.851], [-4.196, 11.368, 15.809], [-9.008, 15.602, 17.731], [-9.295, 18.473, 17.764], [-5.842, 12.885, 17.778], [-6.244, 15.726, 17.801], [-6.521, 18.558, 17.708], [-6.831, 21.309, 17.8], [-2.464, 7.246, 17.798], [-2.751, 10.051, 17.778], [-3.063, 12.85, 17.789], [-3.384, 15.694, 17.746], [-3.732, 18.456, 17.727], [0.013, 10.033, 17.753], [-0.305, 12.876, 17.792], [-0.635, 15.755, 17.709], [-7.827, 17.173, 19.704], [-8.144, 19.987, 19.704], [-4.727, 14.359, 19.704], [-5.044, 17.173, 19.704], [-5.36, 19.987, 19.704], [-10.611, 17.173, 19.704], [-1.311, 8.731, 19.704], [-1.627, 11.545, 19.704], [-1.943, 14.359, 19.704], [-2.26, 17.173, 19.704], [-7.511, 14.359, 19.704], [1.157, 11.545, 19.704], [0.841, 14.359, 19.704], [-4.411, 11.545, 19.704], [-9.061, 15.766, 21.667], [-9.378, 18.58, 21.667], [-5.961, 12.952, 21.667], [-6.277, 15.766, 21.667], [-6.594, 18.58, 21.667], [-6.91, 21.394, 21.667], [-2.544, 7.324, 21.667], [-2.861, 10.138, 21.667], [-3.177, 12.952, 21.667], [-3.493, 15.766, 21.667], [-3.81, 18.58, 21.667], [-0.077, 10.138, 21.667], [-0.393, 12.952, 21.667], [-0.71, 15.766, 21.667]]}, "notes_on_the_results": {"warnings": ["By PET-MAD's energies of known phases, these two would react, by 0.09 eV an atom. This is their contact before any new phase has grown."]}, "run_times": ["search of a film's placings with PET-MAD (152 atoms): 88 s on 16 vCPUs (Intel Xeon).", "r²SCAN+rVV10 relaxation of a slab, 5 runs (56 to 152 atoms): 241 to 1,421 s each on 16 vCPUs (AMD EPYC, Intel Xeon)."]}